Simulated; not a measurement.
{"formula": "BaAgAu4", "space_group": "F-43m", "property": "electric field gradients and quadrupole couplings", "method": {"name": "r²SCAN", "program": "dft", "known_error": "These runs use's own PAW data, which differ from the ground state's."}, "notes": ["The gradients are for atoms at rest. Vzz is the tensor's principal value of largest size. A coupling is the size of eQVzz/h, for the isotope's tabulated quadrupole moment Q (Stone, IAEA, INDC(NDS)-0833, 2021).", "Spin–orbit coupling is left out, which can move the gradients at and beside Au. In our tests it moved some heavy elements' by next to nothing, and Bi's in Bi₂Se₃ by over half."], "values": {"sites": {"Ba": {"Vzz_1e21_V_per_m2": 0.0}, "Ag": {"Vzz_1e21_V_per_m2": 0.0}, "Au": {"Vzz_1e21_V_per_m2": -25.0, "asymmetry": 0.0, "Vzz_axis": "along ⟨111⟩", "isotope": "197Au", "quadrupole_coupling_size_MHz": 331, "highest_NQR_line_MHz": 165}}}, "structure": {"cell": {"a": 8.036}, "sites": [["Ba", "4a", 0, 0, 0], ["Ag", "4c", 0.25, 0.25, 0.25], ["Au", "16e", 0.6239, 0.6239, 0.6239]], "relaxed_in": "r²SCAN", "starting_structure": "a calculated one from the Alexandria database"}, "ground_state": {"method": "r²SCAN", "program": "dft", "energy_above_hull_meV_per_atom": 82, "magnetic_order": "none"}, "notes_on_the_results": {"notes": ["Among the atoms of Au, Vzz lies along 4 different directions.", "By Löwdin's projections in the DFT code, Au's d orbitals hold 9.71 electrons, and dxy + dx²−y² − (dxz + dyz)/2 − dz² is +0.04, with z along the axis of Vzz. These counts move charge from anions to cations, so they compare only between sites with like neighbours, and to about 0.03 electron. A positive imbalance makes Vzz more positive, but uneven p orbitals, which aren't counted, often outweigh it.", "The gradient at Au is less sure than the known error says. Those of linear gold(I) were 11 to 38% too small, and those of square-planar gold(III) up to 1.9 mm/s off, most of all where the measured one is near zero."]}, "run_times": {"this_property": ["r²SCAN single point with electric field gradients (6 atoms, 15×15×15 k-mesh): 72 s on 4 vCPUs (Intel Xeon).", "r²SCAN single point with electric field gradients on a coarser k-mesh as a check (6 atoms, 11×11×11 k-mesh): 22 s on 4 vCPUs (Intel Xeon).", "r²SCAN single point (6 atoms, 9×9×9 k-mesh): 17 s on 4 vCPUs (Intel Xeon).", "Together these used 7.4 vCPU-minutes."]}}